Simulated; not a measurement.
{"formula": "C28H22Cl4O4", "space_group": "P-1", "property": "Bader charges", "method": {"name": "r²SCAN+rVV10, with Bader's analysis of the density", "program": "our DFT code", "known_error": "In our tests on over 100 crystals, our DFT code's and VASP's mean charges of an element differed by 0.01 e in the median, and by about 0.3 e at most, in perchlorates, where our DFT code's match a calculation with all the electrons."}, "notes": ["Sites are numbered by element in the order of the structure's list, and are given only where an element's atoms differ by 0.05 e or more.", "A Bader charge is not an oxidation state: in a salt it's usually smaller, and in an alloy it also counts how the atoms share the space.", "Our own script averages the atoms' charges, and gives any maximum of the density on a bond between two like atoms of a non-metal or metalloid to those atoms."], "caution": "The crystal's structure or ground state is in some doubt; see the notes after the results.", "values": {"mean_charges_e": {"C": 0.12, "H": 0.1, "O": -1.21, "Cl": -0.23}, "charges_of_unlike_sites_e": {"C1": -0.02, "C2": -0.04, "C3": 0.0, "C4": -0.02, "C5": -0.03, "C6": 0.9, "C7": -0.02, "C8": 0.07, "C9": 0.74, "C10": 0.03, "C11": -0.01, "C12": 0.08, "C13": 0.03, "C14": 0.02, "H1": 0.07, "H2": 0.03, "H3": 0.05, "H4": 0.05, "H5": 0.05, "H6": 0.67, "H7": 0.05, "H8": 0.06, "H9": 0.0, "H10": 0.07, "H11": 0.05}, "mean_basin_volumes_Å3": {"C": 9.1, "H": 5.8, "O": 15.5, "Cl": 29.4}}, "structure": {"cell": {"a": 7.565, "b": 8.628, "c": 10.164, "alpha": 97.81, "beta": 103.65, "gamma": 114.59}, "sites": [["C", "2i", 0.0042, 0.2584, 0.4044], ["C", "2i", 0.0145, 0.1291, 0.1726], ["C", "2i", 0.0366, 0.0146, 0.9427], ["C", "2i", 0.0561, 0.8927, 0.7163], ["C", "2i", 0.1616, 0.1892, 0.9344], ["C", "2i", 0.1906, 0.0706, 0.7129], ["C", "2i", 0.2349, 0.2191, 0.8256], ["C", "2i", 0.2647, 0.7916, 0.1793], ["C", "2i", 0.3073, 0.9329, 0.2899], ["C", "2i", 0.3373, 0.8157, 0.0677], ["C", "2i", 0.3558, 0.3997, 0.8118], ["C", "2i", 0.437, 0.1025, 0.2824], ["C", "2i", 0.4624, 0.9861, 0.0598], ["C", "2i", 0.4872, 0.8718, 0.8283], ["H", "2i", 0.0901, 0.2431, 0.5001], ["H", "2i", 0.1007, 0.3837, 0.3872], ["H", "2i", 0.1168, 0.2622, 0.1739], ["H", "2i", 0.1297, 0.7372, 0.5761], ["H", "2i", 0.1964, 0.3027, 0.0156], ["H", "2i", 0.2575, 0.9941, 0.4702], ["H", "2i", 0.2696, 0.4214, 0.7198], ["H", "2i", 0.294, 0.6993, 0.9868], ["H", "2i", 0.3898, 0.5002, 0.9046], ["H", "2i", 0.3876, 0.7374, 0.8254], ["H", "2i", 0.4992, 0.4161, 0.7945], ["O", "2i", 0.2221, 0.8955, 0.388], ["O", "2i", 0.2663, 0.1008, 0.6166], ["Cl", "2i", 0.1155, 0.5798, 0.1882], ["Cl", "2i", 0.4988, 0.7172, 0.5837]], "relaxed_in": "r²SCAN+rVV10", "starting_structure": "a measured one from the Crystallography Open Database"}, "ground_state": {"method": "r²SCAN+rVV10", "program": "our DFT code", "energy_above_hull_meV_per_atom": 214, "magnetic_order": "none"}, "notes_on_the_results": {"notes": ["The remaining notes are on the crystal's structure and ground state.", "In our tests on crystals of molecules, so narrow a gap in r²SCAN+rVV10 was typically 25 to 40% narrower than HSE06's, which may itself be too narrow."]}, "run_times": {"this_property": ["Our DFT code, r²SCAN+rVV10 single point with Bader charges (58 atoms, 75 k-points): 47 s on 16 vCPUs (AMD EPYC)."]}}